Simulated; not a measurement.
{"formula": "MnTa4S10", "space_group": "R3m", "property": "relaxed structure and formation energy", "method": {"name": "r²SCAN+rVV10", "program": "dft", "known_error": "On layered crystals in our tests, it missed measured formation enthalpies by 0.08 eV per atom and volumes by 1.9% on average. Its competing phases and elements may have used any of our builds. Put on one zero, their energies agreed within 0.13 meV per atom in nine of ten, but about one magnetic run in fifty ended in another state."}, "notes": ["The values with spin–orbit coupling rest on a further run, with no atom moved and the spins started along c. All the others leave it out.", "The hull is built from a list of measured and predicted phases of these elements, in the same method. Most of those were relaxed by a learned potential and then loosely by DFT, which in a few left the potential's cell as it was.", "In our tests the cohesive energies of 22 transition metals missed by 0.4 eV per atom on average, and a compound carries its elements' errors in proportion.", "The states at the Fermi level are averaged over about 0.1 eV.", "A label such as Ta1 counts that element's sites, in the structure's order.", "The formation energy is relative to antiferromagnetic δ-Mn (lower in r²SCAN+rVV10 than its usual form), bcc Ta and orthorhombic S₈.", "Our list of phases has no other structure of this formula, so none was compared.", "Without a U, r²SCAN+rVV10 can turn an insulating sulfide or selenide with moments into a metal, as r²SCAN did GaV₄S₈ in our tests, though most such metals had no gap in HSE06 either.", "r²SCAN+rVV10 can give a metal moments that are too large, or that the real one lacks, and can choose the wrong order."], "caution": "Some of these results are doubtful; see the notes after them.", "values": {"formation_energy_eV_per_atom": -1.091, "energy_above_hull_meV_per_atom": 48, "cohesive_energy_eV_per_atom": 5.6, "band_gap_eV": 0.0, "states_at_fermi_level_per_eV_per_atom": 0.48, "unenhanced_sommerfeld_coefficient_mJ_per_K2_per_mol_of_atoms": 1.14, "density_g_per_cm3": 6.32, "volume_Å3_per_atom": 19.24, "magnetic_order": "ferrimagnetic", "kind_of_order_is_decided_in_this_method": false, "net_moment_μB_per_formula_unit": 2.04, "formation_energy_with_spin_orbit_eV_per_atom": -1.09, "band_gap_with_spin_orbit_eV": 0.0, "states_at_fermi_level_with_spin_orbit_per_eV_per_atom": 0.41, "dimensions_of_bonding": 2, "is_polar": true, "nearest_neighbours_Å": {"Mn–S": 2.35, "Ta–S": 2.47}, "neighbours": {"Mn": "6 S (3 at 2.35 and 3 at 2.36 Å) [MnS₆ trigonal prism]", "Ta1, Ta2, Ta3 and Ta4": "6 S at 2.47 Å and 6 Ta at 3.32 Å [TaS₆ trigonal prism]", "S1, S2, S3, S4, S5, S6, S9 and S10": "3 Ta at 2.47 Å", "S7 and S8": "3 Mn at 2.35 to 2.36 Å"}, "shortest_distances_of_other_pairs_Å": {"Mn–Mn": 3.32}, "lowest_mixture_of_other_formulas": [{"formula": "MnTa4S8", "space_group": "P6_3/mmc", "share_of_atoms": 0.578, "formation_energy_eV_per_atom": -1.285, "structure_is_from": "the Materials Project"}, {"formula": "TaS3", "space_group": "P2_1/m", "share_of_atoms": 0.356, "formation_energy_eV_per_atom": -0.964, "structure_is_from": "the Materials Project"}, {"formula": "MnS2", "space_group": "P-3m1", "share_of_atoms": 0.067, "formation_energy_eV_per_atom": -0.8, "structure_is_by_analogy": true}], "energy_above_that_mixture_meV_per_atom": 48}, "structure": {"cell": {"a": 3.32, "c": 90.733}, "sites": [["Mn", "3a", 0, 0, 0], ["Ta", "3a", 0, 0, 0.2002], ["Ta", "3a", 0, 0, 0.3979], ["Ta", "3a", 0, 0, 0.6014], ["Ta", "3a", 0, 0, 0.799], ["S", "3a", 0, 0, 0.0475], ["S", "3a", 0, 0, 0.0818], ["S", "3a", 0, 0, 0.2509], ["S", "3a", 0, 0, 0.2853], ["S", "3a", 0, 0, 0.4485], ["S", "3a", 0, 0, 0.4829], ["S", "3a", 0, 0, 0.6516], ["S", "3a", 0, 0, 0.6818], ["S", "3a", 0, 0, 0.8497], ["S", "3a", 0, 0, 0.8841]], "relaxed_in": "r²SCAN+rVV10", "before_relaxation": {"source": "a calculated one, made by putting other elements into a structure from the Materials Project or the Crystallography Open Database and relaxing it with the learned potential PET-OMat", "space_group": "R3m", "cell": {"a": 3.323, "c": 100.21}, "sites": [["Mn", "3a", 0, 0, 0], ["Ta", "3a", 0, 0, 0.2002], ["Ta", "3a", 0, 0, 0.3961], ["Ta", "3a", 0, 0, 0.602], ["Ta", "3a", 0, 0, 0.7988], ["S", "3a", 0, 0, 0.0472], ["S", "3a", 0, 0, 0.0785], ["S", "3a", 0, 0, 0.2531], ["S", "3a", 0, 0, 0.2844], ["S", "3a", 0, 0, 0.4498], ["S", "3a", 0, 0, 0.4811], ["S", "3a", 0, 0, 0.6531], ["S", "3a", 0, 0, 0.6802], ["S", "3a", 0, 0, 0.8512], ["S", "3a", 0, 0, 0.8825]]}}, "notes_on_the_results": {"notes": ["DFT reaches this structure both by itself and after a learned potential has taken the relaxation's first steps. No distortion of lower symmetry was looked for, except any that an order of spins or orbitals brings, so the crystal may be unstable against one.", "Through its 6 S, Mn shares edges with 6 Mn. Through its 6 S, each Ta shares edges with 6 Ta.", "The strongest bonds, judged by their lengths, form layers, and the shortest contact between those is S–S at 3.51 Å.", "The magnetic order is undecided, since the states that were compared may fill their orbitals differently."]}, "run_times": {"relaxation_and_ground_state": ["The learned potential PET-OMat, first guess at the structure, which DFT may not use (15 atoms): 10 s on 4 vCPUs (Intel Xeon).", "r²SCAN+rVV10 single point, 2 runs (15 atoms, 49 k-points, spin-polarised): 21 to 25 s each on 4 vCPUs (AMD EPYC).", "r²SCAN+rVV10 single point, 25 runs (spin-polarised, light settings): from 10 s (15 atoms, 100 k-points) to 5.8 min (30 atoms, 196 k-points) on 16 vCPUs (AMD EPYC), summing to 37 min.", "r²SCAN+rVV10 relaxation, 16 runs (spin-polarised): from 14 s (15 atoms, 121 k-points, 2 steps) to 4.3 min (30 atoms, 150 k-points, 4 steps) on 16 vCPUs (AMD EPYC), summing to 30 min.", "r²SCAN+rVV10 single point with band energies (30 atoms, 168 k-points, bands at 143 k-points, spin-polarised): 4.1 min on 16 vCPUs (AMD EPYC).", "r²SCAN+rVV10 single point with density of states (30 atoms, 45 k-points, 360-point k-mesh for the density of states, spin-polarised): 2.5 min on 16 vCPUs (AMD EPYC).", "r²SCAN+rVV10+SOC single point with density of states (30 atoms, 45 k-points, 360-point k-mesh for the density of states): 6.8 min on 16 vCPUs (AMD EPYC).", "Together these used 22 vCPU-hours."]}}